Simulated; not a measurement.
{"formula": "Na3Bi2Cl9", "space_group": "P321", "property": "effective masses", "method": {"name": "r²SCAN+rVV10 without spin–orbit coupling or phonons, as the bare bands' conductivity masses, averaged over each edge's carriers at 300 K", "program": "The DFT code and BoltzTraP2 26.3.1", "known_error": "Without spin–orbit coupling, masses in compounds of Tl, Pb, Bi, Po or At can be far off, and in our tests on two lead chalcogenides were about four times the measured ones or more."}, "notes": ["A carrier's mass is the harmonic mean over directions.", "The distance to the next band is the least at one k-point, among the states within 0.1 eV of the edge.", "Spin–orbit coupling on its heavy atoms can change the masses markedly.", "Coordinates of k are in the reciprocal axes of the conventional cell.", "The remaining notes are on the crystal's structure and ground state.", "Without spin–orbit coupling, the gap in r²SCAN+rVV10 of a compound of Pb, Bi or Po can be far wider than the real one, as it is in PbTe and Bi₂Te₃.", "With spin–orbit coupling a gap in r²SCAN+rVV10 is usually too narrow, so it needn't be nearer the real one than the gap without."], "structure": {"cell": {"a": 7.028, "c": 9.875}, "sites": [["Na", "1a", 0, 0, 0], ["Na", "2d", "1/3", "2/3", 0.4445], ["Bi", "2d", "1/3", "2/3", 0.825], ["Cl", "3e", 0.3666, 0, 0], ["Cl", "6g", 0.0441, 0.6896, 0.6716]], "relaxed_in": "r²SCAN+rVV10", "starting_structure": "a guess, made by putting other elements into another crystal's structure, and relaxing or resizing it with learned potentials"}, "values": {"electron_mass_mₑ": 2.4, "electron_masses_by_direction_mₑ": {"in the ab plane": 5.8, "along c": 1.1}, "electron_density_of_states_mass_mₑ": 6.1, "effective_density_of_conduction_states_at_300_K_per_cm3": 3.8e+20, "conduction_bottom_at": "near k = (0, 0, 0.39)", "distance_to_the_next_conduction_band_eV": 0.0, "hole_mass_mₑ": 1.3, "hole_masses_by_direction_mₑ": {"in the ab plane": 1.8, "along c": 0.86}, "hole_density_of_states_mass_mₑ": 1.4, "effective_density_of_valence_states_at_300_K_per_cm3": 4e+19, "valence_top_at": "Γ", "distance_to_the_next_valence_band_eV": 0.89}, "ground_state": {"method": "r²SCAN+rVV10", "program": "dft", "energy_above_hull_meV_per_atom": 74, "magnetic_order": "none"}, "run_times": {"this_property": ["r²SCAN+rVV10 single point with band energies, 6 runs (14 atoms, 36 k-points): from 7 s (bands at 24 k-points) to 39 s (bands at 320 k-points) on 16 vCPUs, summing to 1.9 min.", "r²SCAN+rVV10 single point with band energies (14 atoms, 36 k-points, bands at 1 k-point): 6 s on 4 vCPUs (AMD EPYC).", "BoltzTraP2, band interpolation and Boltzmann transport (14 atoms, 4 bands, 487 irreducible k-points): 14 s on 4 vCPUs (AMD EPYC).", "Together these used 31 vCPU-minutes."]}}